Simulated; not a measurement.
{"formula": "Cr6MnFe", "space_group": "P4/mmm", "property": "plasma frequency and Fermi velocity", "method": {"name": "r²SCAN", "program": "The DFT code and BoltzTraP2 26.3.1", "known_error": "In our tests on 28 metals, its plasma frequencies missed the measured ones by 13% in the median and were mostly too high, most of all in the magnets Fe and FeSn, at 1.7 and 2.6 times the measured."}, "notes": ["BoltzTraP2 interpolated the bands from 189 irreducible k-points. The sums over the Fermi surface are at 300 K, without spin–orbit coupling. The plasma frequency is Drude's, unscreened. All electrons are taken to have one mean free path λ, which isn't calculated. Correlations that make electrons heavier are left out.", "These are the figures of the magnetic order that is given, and can change much with that order.", "The remaining notes are on the crystal's structure and ground state.", "r²SCAN puts the magnetic metals Cr, Fe and Co too low in energy beside many of their compounds, so one that has been made can seem unstable, most of all where that element is among its competing phases.", "r²SCAN can give a metal moments that are too large, or that the real one lacks, and can choose the wrong order.", "r²SCAN's large moments on Cr made several metals' volumes over 5% too large in our tests."], "values": {"plasma_frequency_eV": 2.48, "rms_fermi_velocity_1e5_m_per_s": 3.06, "resistivity_times_mean_free_path_1e-16_ohm_m2": 27.6, "lowest_plasma_frequency_eV": 2.35, "highest_plasma_frequency_eV": 2.54, "resistivity_times_mean_free_path_along_best_axis_1e-16_ohm_m2": 25.6, "resistivity_times_mean_free_path_along_worst_axis_1e-16_ohm_m2": 32.8, "spin_polarisation_of_current_percent": -96}, "structure": {"cell": {"a": 4.168, "c": 5.893}, "sites": [["Cr", "1a", 0, 0, 0], ["Cr", "1d", 0.5, 0.5, 0.5], ["Cr", "4i", 0, 0.5, 0.247], ["Mn", "1b", 0, 0, 0.5], ["Fe", "1c", 0.5, 0.5, 0]], "relaxed_in": "r²SCAN", "starting_structure": "a calculated one from the Open Quantum Materials Database"}, "ground_state": {"method": "r²SCAN", "program": "dft", "energy_above_hull_meV_per_atom": 124, "magnetic_order": "ferrimagnetic"}, "notes_on_the_results": {"notes": ["The plasma frequency is 2.54 eV in the ab plane and 2.35 along c, with a root mean square of 2.48.", "The resistivity times λ is 25.6 × 10⁻¹⁶ Ω m² in the ab plane and 32.8 along c, with a harmonic mean of 27.6.", "The mean plasma frequency is 0.33 eV for the majority spin and 2.46 eV for the minority spin, which add in squares. In these sums the two spins have 0.09 and 0.23 states per eV and atom, with root-mean-square velocities of 0.79 and 3.56 × 10⁵ m/s. With one relaxation time, the current's spin polarisation is 96%, in favour of the minority spin."]}, "run_times": {"this_property": ["r²SCAN single point with band energies, 3 runs (8 atoms, 864 k-points, spin-polarised): from 11 s (bands at 84 k-points) to 24 s (bands at 320 k-points) on 16 vCPUs (AMD EPYC), summing to 52 s.", "BoltzTraP2, band interpolation and Boltzmann transport, 2 runs (8 atoms, 16 bands): 6 s (84 irreducible k-points) and 7 s (189 irreducible k-points) on 4 vCPUs (AMD EPYC).", "Together these used 15 vCPU-minutes."]}}